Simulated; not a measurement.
{"series": "Ions by the loss of X from In(NH3)X, in the gas", "what_changes": "the ligand X", "about": "These values are gathered from the members' own records, and the series may have further members that aren't given here. A pair of members is compared in the methods that have both. The methods disagree on it if two put it in opposite orders, each by more than any stated margin, and it's otherwise too close to tell if one is within that margin. Signs are counted likewise. A percentage is null where the mean size is within the margin. Agreement between methods doesn't show that they're right.", "quantities": [{"quantity": "the threshold at 0 K of dissociative attachment, with the electron on what is lost, in eV"}, {"quantity": "the threshold at 0 K of dissociative ionisation, in eV", "methods_and_checks": ["A threshold is the least energy that an electron has to bring for the parts at rest, with no barrier or resonance calculated, and a negative one means that the step gives out energy. Single points in PySCF, in a triple-zeta basis with diffuse functions (quadruple zeta for CCSD(T)), on ωB97X-D3(BJ) structures, with a shared spin–orbit shift and, unless the value is vertical, zero-point energy. A member may never have been made. Each ion has the lowest form that any start reached. Other isomers weren't searched for, and may lie lower. The check that follows covers only the members that are marked as within it. On 16 measured thresholds of dissociative ionisation (of halomethanes, three hydrides and three carbonyls), ωB97M-V is off by a mean of 0.25 eV (2.1%), which passes the limit of 3% that was set beforehand, as do its trends."], "members": [{"member": "e⁻ + InH(NH3) → In(NH3)⁺ + H + 2 e⁻ (X = H)", "ωB97M-V": 7.52, "PBE0-D3(BJ)": 7.41, "r²SCAN-D4": 7.54, "B2GP-PLYP-D3(BJ)": 7.34, "CCSD(T)": 7.48}, {"member": "e⁻ + InMe(NH3) → In(NH3)⁺ + CH3 + 2 e⁻ (X = Me)", "ωB97M-V": 7.21, "PBE0-D3(BJ)": 7.14, "r²SCAN-D4": 7.09, "B2GP-PLYP-D3(BJ)": 7.09, "CCSD(T)": 7.19}, {"member": "e⁻ + InCl(NH3) → In(NH3)⁺ + Cl + 2 e⁻ (X = Cl)", "ωB97M-V": 9.49, "PBE0-D3(BJ)": 9.47, "r²SCAN-D4": 9.61, "B2GP-PLYP-D3(BJ)": 9.43, "CCSD(T)": 9.44}], "agreement": {"margin": 0.05, "all methods": {"on_each_member's_sign": {"agree": 3, "disagree": 0}, "on_each_pair's_order": {"agree": 3, "disagree": 0}}, "PBE0-D3(BJ) against ωB97M-V": {"on_each_member's_sign": {"agree": 3, "disagree": 0}, "on_each_pair's_order": {"agree": 3, "disagree": 0}, "mean_difference": -0.0667, "mean_absolute_difference_as_percent_of_the_mean_size": 0.8, "mean_absolute_difference_in_changes_between_members_as_percent_of_their_mean_size": 3.9}, "r²SCAN-D4 against ωB97M-V": {"on_each_member's_sign": {"agree": 3, "disagree": 0}, "on_each_pair's_order": {"agree": 3, "disagree": 0}, "mean_difference": 0.00667, "mean_absolute_difference_as_percent_of_the_mean_size": 1.1, "mean_absolute_difference_in_changes_between_members_as_percent_of_their_mean_size": 10.5}, "B2GP-PLYP-D3(BJ) against ωB97M-V": {"on_each_member's_sign": {"agree": 3, "disagree": 0}, "on_each_pair's_order": {"agree": 3, "disagree": 0}, "mean_difference": -0.12, "mean_absolute_difference_as_percent_of_the_mean_size": 1.5, "mean_absolute_difference_in_changes_between_members_as_percent_of_their_mean_size": 5.3}, "CCSD(T) against ωB97M-V": {"on_each_member's_sign": {"agree": 3, "disagree": 0}, "on_each_pair's_order": {"agree": 3, "disagree": 0}, "mean_difference": -0.0367, "mean_absolute_difference_as_percent_of_the_mean_size": 0.5, "mean_absolute_difference_in_changes_between_members_as_percent_of_their_mean_size": 1.3}}}, {"quantity": "the threshold at 0 K of dissociative attachment, with the electron on what remains, in eV"}]}